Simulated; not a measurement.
{"formula": "V3MoFe2", "space_group": "Cmmm", "property": "plasma frequency and Fermi velocity", "method": {"name": "r²SCAN", "program": "The DFT code and BoltzTraP2 26.3.1", "known_error": "In our tests on 28 metals, its plasma frequencies missed the measured ones by 13% in the median and were mostly too high, most of all in the magnets Fe and FeSn, at 1.7 and 2.6 times the measured."}, "notes": ["BoltzTraP2 interpolated the bands from 4048 irreducible k-points. The sums over the Fermi surface are at 300 K, without spin–orbit coupling. The plasma frequency is Drude's, unscreened. All electrons are taken to have one mean free path λ, which isn't calculated. Correlations that make electrons heavier are left out.", "These are the figures of the magnetic order that is given, and can change much with that order.", "The remaining notes are on the crystal's structure and ground state.", "r²SCAN puts the magnetic metals Cr, Fe and Co too low in energy beside many of their compounds, so one that has been made can seem unstable, most of all where that element is among its competing phases.", "r²SCAN can give a metal moments that are too large, or that the real one lacks, and can choose the wrong order."], "structure": {"cell": {"a": 4.231, "b": 12.687, "c": 5.922}, "sites": [["V", "4k", 0, 0, 0.2552], ["V", "8n", 0, 0.3345, 0.2543], ["Mo", "4i", 0, 0.1635, 0], ["Fe", "2b", 0.5, 0, 0], ["Fe", "2c", 0.5, 0, 0.5], ["Fe", "4j", 0, 0.1665, 0.5]], "relaxed_in": "r²SCAN", "starting_structure": "a calculated one from the Alexandria database"}, "values": {"plasma_frequency_eV": 4.03, "rms_fermi_velocity_1e5_m_per_s": 3.42, "resistivity_times_mean_free_path_1e-16_ohm_m2": 11.8, "lowest_plasma_frequency_eV": 3.9, "highest_plasma_frequency_eV": 4.17, "resistivity_times_mean_free_path_along_best_axis_1e-16_ohm_m2": 11.1, "resistivity_times_mean_free_path_along_worst_axis_1e-16_ohm_m2": 13.1, "spin_polarisation_of_current_percent": -32}, "ground_state": {"method": "r²SCAN", "program": "dft", "energy_above_hull_meV_per_atom": 46, "magnetic_order": "ferrimagnetic"}, "notes_on_the_results": {"notes": ["The plasma frequency is 4.17 eV along a, 4.00 along c and 3.90 along b, with a root mean square of 4.03.", "The resistivity times λ is 11.1 × 10⁻¹⁶ Ω m² along a, 11.4 along c and 13.1 along b, with a harmonic mean of 11.8.", "The mean plasma frequency is 2.36 eV for the majority spin and 3.27 eV for the minority spin, which add in squares. In these sums the two spins have 0.44 and 0.26 states per eV and atom, with root-mean-square velocities of 2.53 and 4.53 × 10⁵ m/s. With one relaxation time, the current's spin polarisation is 32%, in favour of the minority spin."]}, "run_times": {"this_property": ["r²SCAN single point with band energies, 21 runs (12 atoms, 540 k-points, spin-polarised): from 28 s (bands at 99 k-points) to 46 s (bands at 228 k-points) on 16 vCPUs (AMD EPYC), summing to 13 min.", "BoltzTraP2, band interpolation and Boltzmann transport, 4 runs (12 atoms): from 7 s (20 bands, 99 irreducible k-points) to 19 s (21 bands, 1,530 irreducible k-points) on 4 vCPUs (AMD EPYC), summing to 42 s.", "BoltzTraP2, band interpolation and Boltzmann transport (12 atoms, 21 bands, 4,048 irreducible k-points): 91 s on 32 vCPUs (AMD EPYC).", "Together these used 4.4 vCPU-hours."]}}